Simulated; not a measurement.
{"formula": "La5Ag5Zn2", "space_group": "C2/m", "property": "electric field gradients and quadrupole couplings", "method": {"name": "r²SCAN", "program": "dft", "known_error": "In our tests on 74 crystals, 83 quadrupole couplings of various elements lay typically 10% from the measured ones, and within 25% four times in five, though small ones can be far off."}, "notes": ["The gradients are for atoms at rest. Vzz is the tensor's principal value of largest size. A coupling is the size of eQVzz/h, for the isotope's tabulated quadrupole moment Q (Stone, IAEA, INDC(NDS)-0833, 2021). A site's number counts its element's sites in the structure's order."], "caution": "Some of these results are doubtful; see the notes after them.", "structure": {"cell": {"a": 16.455, "b": 4.459, "c": 11.671, "beta": 132.24}, "sites": [["La", "2a", 0, 0, 0], ["La", "4i", 0.0979, 0, 0.4085], ["La", "4i", 0.2005, 0, 0.8152], ["Ag", "2d", 0, 0.5, 0.5], ["Ag", "4i", 0.2595, 0, 0.3375], ["Ag", "4i", 0.4357, 0, 0.1527], ["Zn", "4i", 0.3538, 0, 0.7369]], "relaxed_in": "r²SCAN", "starting_structure": "a calculated one from the Alexandria database"}, "values": {"sites": {"La1": {"Vzz_1e21_V_per_m2": 7.01, "asymmetry": 0.2, "Vzz_axis": "at 68° to its shortest bond (to Zn)", "isotope": "139La", "quadrupole_coupling_size_MHz": 34.9, "highest_NQR_line_MHz": 7.46}, "La2": {"Vzz_1e21_V_per_m2": -6.2, "asymmetry": 0.9, "Vzz_axis": "along b", "isotope": "139La", "quadrupole_coupling_size_MHz": 30.9, "highest_NQR_line_MHz": 6.05}, "La3": {"Vzz_1e21_V_per_m2": 7.37, "asymmetry": 0.02, "Vzz_axis": "towards a neighbouring Ag", "isotope": "139La", "quadrupole_coupling_size_MHz": 36.7, "highest_NQR_line_MHz": 7.87}, "Ag1": {"Vzz_1e21_V_per_m2": -8.48, "asymmetry": 0.03}, "Ag2": {"Vzz_1e21_V_per_m2": 12.1, "asymmetry": 0.17}, "Ag3": {"Vzz_1e21_V_per_m2": -9.76, "asymmetry": 0.29}, "Zn": {"Vzz_1e21_V_per_m2": 6.08, "asymmetry": 0.04, "isotope": "67Zn", "quadrupole_coupling_size_MHz": 17.9, "highest_NQR_line_MHz": 5.38}}}, "ground_state": {"method": "r²SCAN", "program": "dft", "energy_above_hull_meV_per_atom": 52, "magnetic_order": "none"}, "notes_on_the_results": {"notes": ["At Ag1, Ag2, Ag3 and Zn, a coarser mesh of k-points may change the gradient by up to a quarter, or by 0.04 × 10²¹ V/m² where it is small.", "Where the asymmetry is near 1, Vzz's sign and axis say little."]}, "run_times": {"this_property": ["r²SCAN single point with electric field gradients, 2 runs (12 atoms): 34 s (288 k-points) and 40 s (648 k-points) on 16 vCPUs (Intel Xeon)."]}}